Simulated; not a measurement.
{"formula": "CsKAgF6", "space_group": "C2", "property": "orbital make-up of the electronic states", "method": {"name": "r²SCAN, with Löwdin's projections of the states", "program": "our DFT code", "known_error": "In our tests on 61 crystals, our DFT code and VASP agreed within 0.05 eV on a centre and 1 point on a share nine times in ten, but another choice of orbitals often changes a share by 10 to 60% of itself, and typically moves a centre by 0.1 eV, or by 0.3 for an early metal's d and 0.7 for a metal's p."}, "notes": ["Our DFT code projects the states on free atoms' orbitals, made orthogonal by Löwdin's method, and our own script averages over energy, so counts and shares are approximate.", "A shell's centre is the mean energy of the middle 80% of its filled states, over all its element's atoms, and its marks are the means around their 10% and 90% points. Its count includes its share of the bonds, so a formally empty shell has one too.", "What a shell has below the lowest energy that is counted, as in the 2s bands of N, O and F, is left out, so its count can be short.", "Energies are from the valence-band top, and states are counted down to −12 eV, or −17 for Cs 5p and K 3p. A shell may have gaps between its marks, so its centre is a mean and needn't be a level. Weight in a distant band can pull a mark far out, and the centre too.", "The shares of the highest filled and the lowest empty state are means over any states that are degenerate with them. Those within 0.3 eV can differ, since a flatter band nearby can outweigh that state.", "The rest of the states lies in shells that aren't named, such as most elements' outer s, or in no orbital, as between the atoms. Most metals' empty p shells aren't projected on, so their neighbours' counts and shares take in part of that weight.", "The empty d shell of Cs isn't projected on, so the other atoms' shares take in part of that weight.", "These states are calculated without spin–orbit coupling, which would split Cs 5p.", "The remaining notes are on the crystal's structure and ground state.", "r²SCAN can choose the wrong magnetic order, or give one to a crystal that really has none."], "caution": "The crystal's structure or ground state is in some doubt; see the notes after the results.", "values": {"filled_shells": {"Cs 5p": {"electrons_per_atom": 6.0, "centre_eV": -5.36, "lower_mark_eV": -5.7, "upper_mark_eV": -4.4}, "K 3p": {"electrons_per_atom": 6.0, "centre_eV": -10.48, "lower_mark_eV": -10.6, "upper_mark_eV": -10.4}, "Ag 4d": {"electrons_per_atom": 8.6, "centre_eV": -4.89, "lower_mark_eV": -6.6, "upper_mark_eV": -1.4}, "F 2p": {"electrons_per_atom": 5.6, "centre_eV": -2.4, "lower_mark_eV": -5.0, "upper_mark_eV": -1.3}}, "shares_within_0.3_eV_of_the_valence_band_top_percent": {"F 2p": 64, "Ag 4d": 33, "the rest": 3}, "shares_within_0.3_eV_of_the_conduction_band_bottom_percent": {"F 2p": 58, "Ag 4d": 39, "the rest": 3}, "shares_of_the_highest_filled_state_percent": {"F 2p": 65, "Ag 4d": 33, "the rest": 3}, "shares_of_the_lowest_empty_state_percent": {"F 2p": 58, "Ag 4d": 39, "the rest": 3}, "other_spins_edge_below_the_valence_band_top_eV": 1.03, "other_spins_edge_above_the_conduction_band_bottom_eV": 0.32, "top_and_bottom_have_opposite_spins": false}, "structure": {"cell": {"a": 6.456, "b": 10.674, "c": 5.902, "beta": 89.48}, "sites": [["Cs", "2a", 0, 0, 0], ["K", "2b", 0, 0.3245, 0.5], ["Ag", "2b", 0, 0.6665, 0.5], ["F", "4c", 0.1295, 0.5381, 0.318], ["F", "4c", 0.1311, 0.7944, 0.318], ["F", "4c", 0.239, 0.1689, 0.2901]], "relaxed_in": "r²SCAN", "starting_structure": "a calculated one from the Alexandria database"}, "ground_state": {"method": "r²SCAN", "program": "our DFT code", "energy_above_hull_meV_per_atom": 56, "magnetic_order": "ferromagnetic", "kind_of_order_is_decided_in_this_method": false}, "notes_on_the_results": {"notes": ["The highest energy at which Cs 5p holds most of the states is −5.23 eV, with no empty range between that and the next filled states. The highest energy at which K 3p holds most of the states is −10.43 eV, and the next band begins 3.45 eV above that.", "The remaining notes are on the crystal's structure and ground state.", "The magnetic order is undecided, since the lowest states are too close to rank with confidence.", "Without a U, the gap in r²SCAN of a compound with moments on an open d shell can be several times too narrow."]}, "run_times": {"this_property": ["Our DFT code, r²SCAN single point with density of states (9 atoms, 180 k-points, 10×10×10 k-mesh for the density of states, spin-polarised): 1.7 min on 16 vCPUs (Intel Xeon)."]}}